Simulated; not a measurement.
{"formula": "K3Bi2PuTe6", "space_group": "C2/m", "property": "band gap", "method": {"name": "HSE06, without phonons or spin–orbit coupling", "program": "dft", "known_error": "We have no test on such magnets, and in our tests on four magnetic dioxides of actinides HSE06 missed the measured gap by 0.3 eV on average."}, "notes": ["Whether the gap is direct is judged in the zone of the magnetic cell, which is twice as large as the crystal's primitive cell and folds its bands.", "Spin–orbit coupling, which is left out, may narrow this gap.", "In our tests on 266 insulators with bismuth, it took 0.45 eV off the gap in the median, and up to 1.7.", "HSE06 with spin–orbit coupling isn't set up here for magnets.", "The remaining notes are on the crystal's structure and ground state.", "A partly filled 5f shell has several states in r²SCAN, and a calculation can end in one that is up to 0.1 eV per atom above the lowest, with another gap and another ranking of the magnetic orders.", "The ground state's band edges weren't searched for again with spin–orbit coupling, so its gap with that may be too wide. The ground state's two gaps alone don't show whether spin–orbit coupling has inverted the bands.", "r²SCAN+rVV10 can choose the wrong magnetic order, or give one to a crystal that really has none."], "caution": "The crystal's structure or ground state is in some doubt; see the notes after the results.", "values": {"band_gap_eV": 2.28, "gap_type": "indirect", "least_direct_gap_eV": 2.35, "band_gap_with_spin_orbit_eV": null}, "structure": {"cell": {"a": 7.889, "b": 13.661, "c": 8.547, "beta": 108.01}, "sites": [["K", "2a", 0, 0, 0], ["K", "4g", 0, 0.3323, 0], ["Bi", "4h", 0, 0.1667, 0.5], ["Pu", "2d", 0, 0.5, 0.5], ["Te", "4i", 0.2372, 0, 0.7167], ["Te", "8j", 0.2387, 0.3329, 0.7142]], "relaxed_in": "r²SCAN+rVV10", "starting_structure": "a calculated one from the Alexandria database"}, "ground_state": {"method": "r²SCAN+rVV10", "program": "dft", "energy_above_hull_meV_per_atom": 3, "band_gap_eV": 1.01, "band_gap_with_spin_orbit_eV": 0.65, "magnetic_order": "antiferromagnetic"}, "notes_on_the_results": {"notes": ["The remaining notes are on the crystal's structure and ground state.", "The ground state's moments on plutonium are the spins alone, without the orbital moments that spin–orbit coupling brings. The real moments on plutonium, and their order, may be quite different, or they may vanish."]}, "run_times": {"this_property": ["HSE06 single point with band energies, 2 runs (24 atoms, 8 k-points, bands at 3 k-points, spin-polarised): 15 to 35 min each on 32 vCPUs (Intel Xeon).", "PBEsol+U single point, 2 runs (24 atoms, 4 k-points, spin-polarised): 64 to 68 s each on 4 vCPUs (Intel Xeon).", "PBEsol+U single point (24 atoms, 4 k-points, spin-polarised): 1.9 min on 16 vCPUs (Intel Xeon).", "PBEsol+U search for the lowest filling of the orbitals (24 atoms, 4 k-points, spin-polarised, light settings): 20 min on 4 vCPUs (Intel Xeon).", "Together these used 29 vCPU-hours."]}}